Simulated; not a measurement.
{"formula": "GaPO4", "space_group": "P3_121", "property": "point defect", "of": {"defect": "O vacancy", "site": ["O", "6c", 0.0886, 0.6808, 0.2746]}, "method": {"name": "r²SCAN supercell at one k-point, searched from several starting structures in PBEsol, corrected for its size, and set against HSE06's band edges", "program": "VASP 6.6.1, with our DFT code for the band edges and the permittivity, and pydefect 0.10.1 for the correction", "known_error": "Seven anion vacancies' levels were 0.6 eV from measured ones on average; formation energies were 0.5 eV off for Schottky and Frenkel pairs, nearly all in halides, and a like calculation of neutral oxygen vacancies was 0.8 eV off."}, "notes": ["Charges from +2 to 0 were calculated, in a supercell of 72 atoms whose images lie 9.8 Å apart. There, at one mean-value k-point, away from Γ, VASP relaxed nine defect structures with PBEsol, and then, with r²SCAN, the best at each charge that the defect held. A relaxation stops, often at its first step in the second functional, once it is predicted to gain under 4 meV more in the first or 8 meV in the second, and that gain is counted. One that runs out of steps may have up to 50 meV left. The size correction (after Kumagai and Oba) uses a static permittivity of 5.5 to 5.6 by axis. Of two sites it is on the one that is lowest at a charge of +2, by 0.74 eV in PBEsol. Its other charges were started only there, and on another site its levels may differ.", "The remaining notes are on the crystal's structure and ground state.", "The gap in r²SCAN is typically 20 to 30% too narrow, by our tests."], "caution": "Some of these results are doubtful; see the notes after them.", "structure": {"cell": {"a": 4.904, "c": 11.082}, "sites": [["Ga", "3a", 0.4561, 0, "1/3"], ["P", "3b", 0.4559, 0, "5/6"], ["O", "6c", 0.0886, 0.6808, 0.2746], ["O", "6c", 0.1343, 0.7259, 0.7951]], "relaxed_in": "r²SCAN", "starting_structure": "a measured one from the Crystallography Open Database"}, "values": {"host_band_gap_eV": 6.68, "stable_charges": [2, 0], "further_charges_may_be_stable": true, "transition_levels": [{"charges": "+2/0", "above_valence_band_eV": 2.52, "below_conduction_band_eV": 4.16}], "formation_energy_with_fermi_level_at_valence_band_top_eV": {"+2": -4.1, "0": 0.94}, "formation_energy_with_fermi_level_in_mid_gap_eV": 0.94, "growth_for_these_energies": {"favours_the_defect": "most", "chemical_potentials_from_elements_at_0_K_eV": {"O": -3.21}, "in_equilibrium_with": ["solid GaP from the Materials Project"]}, "opposite_growth": {"chemical_potentials_from_elements_at_0_K_eV": {"O": -1.1}, "in_equilibrium_with": ["O₂ gas at 1000 K and 1 bar"], "adds_to_formation_energy_eV": 2.11}}, "ground_state": {"method": "r²SCAN", "program": "our DFT code", "energy_above_hull_meV_per_atom": 0, "magnetic_order": "none"}, "notes_on_the_results": {"notes": ["Aligned by the mean electrostatic potential, HSE06's valence-band top lies 0.86 eV below r²SCAN's, and its conduction-band bottom 0.43 eV above r²SCAN's, whose gap is 5.39 eV with the supercell's settings. Unless it is said below, a deep level stays put while those edges move, so its depth changes by that edge's shift.", "The level (+2/0) takes more than one electron at once (negative U), and there the charge +1 lies 1.15 eV higher.", "At a charge of +2, one P atom nearby moves 1.4 Å away from the site, and then has 4 O at 1.49 to 1.74 Å. At a charge of 0, its nearest P (at first 1.53 Å away) moves about 0.3 Å inwards, and its nearest Ga (at first 1.82 Å away) moves about 0.3 Å inwards.", "At a charge of 0 at least one starting structure didn't settle, or rearranged the whole cell, and is left out. No run was made at a negative charge, since the search stops where PBEsol shows no level of the defect's own for more electrons, so such a state isn't ruled out.", "With the Fermi level at the valence-band top, the formation energy is −0.43 eV at a charge of +1. By these runs that charge is never stable.", "O₂ is taken as no richer than at 1000 K and 1 bar, and all else is at 0 K. With the Fermi level less than 2.05 eV above the valence-band top its energy is below zero, so it would form until it had pushed the Fermi level back.", "Only the nearest neighbours are listed, so longer bonds may be left out. HSE06 often makes so wide a gap too narrow, by a few tenths of an eV or, in the widest, by over 2 eV, so levels may lie further from one edge or both than is given, and one just inside the true gap may be missed. The edges' error also passes into the formation energies of charged states, and of those with a shallow or localised carrier."]}, "run_times": {"this_property": ["Our DFT code, r²SCAN single point (18 atoms, 50 k-points): 16 s on 4 vCPUs (Intel Xeon).", "Our DFT code, HSE06 single point with band energies (18 atoms, 36 k-points, bands at 1 k-point): 44 s on 16 vCPUs (AMD EPYC).", "Our DFT code, r²SCAN single point with band energies (18 atoms, 108 k-points, bands at 4 k-points): 16 s on 4 vCPUs (AMD EPYC).", "Our DFT code, r²SCAN DFPT Γ-point phonons, permittivity and Born charges with their ground state (18 atoms, 50 k-points, further k-points of its own for the field's response): 2.3 min on 4 vCPUs (Intel Xeon Platinum 8259CL).", "pydefect, finite-size charge corrections, 7 runs: 2 to 3 s each on 4 vCPUs, summing to 17 s.", "Its runs, timed or not, include those on the perfect crystal, and any on an element, but not those behind its hull of competing phases."]}}